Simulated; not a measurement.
{"material": "amorphous SiO₂/largely crystalline HfO₂ with an oxide layer of 50% Tb and 50% Tm", "family": "dipole layers between amorphous silica and largely crystalline hafnia", "design": {"dopant": "Tb", "codopant": "Tm", "share": 50}, "added_cations_1e14_per_cm2": {"Tb": 3.63, "Tm": 3.63}, "method": "Learned potentials made this structure. NEP89 quenched the two films, and PET-MAD relaxed them, and then, with every mass set to 25 u, melted the middle of the stack at 5000 K, held it at 3200 K for 4.5 ps, cooled it to 1400 K in 9 ps and then to 100 K, and relaxed it. r²SCAN in our DFT code at 500 eV (PAW, Γ point, dipole correction) then relaxed it for up to 12 steps, towards 0.12 eV/Å. Atoms tagged 0 stayed where the potentials put them, and those tagged 2 moved as one body. The undoped stacks' and crystalline oxides' values were calculated beforehand in our DFT code, with the same PAW files. A threshold shift is the vacuum step of a blank, which is the same stack with a layer of HfO₂, less this stack's. The learned potential is poor for open 4f shells, so it melted Y in place of Tb, and only the DFT relaxation tells the two apart. There Tb is trivalent, with its 4f electrons held in the core, so their levels are left out of the gap. The learned potential is poor for open 4f shells, so it melted Lu in place of Tm, and only the DFT relaxation tells the two apart. There Tm is trivalent, with its 4f electrons held in the core, so their levels are left out of the gap.", "check_against_measurements": "This method missed its check: for six elements, differences between mean shifts were 0.32 V off, where 0.25 was allowed and predicting no change gives 0.44. That supports a large change's direction, and not its size. The other quantities are unchecked. No measured shift was compared for Tb. No measured shift was compared for Tm.", "limits": "There is no silicon channel, gate metal or fixed charge, and the layer was put at the interface by hand. The potentials have no explicit long-range electrostatics. PET-MAD's energies favour large dipoles more than r²SCAN's do, so it probably exaggerates differences between layers. The slab's free faces can set its gap. The melt's height is fixed by an assumed volume for each oxide, which the added thickness mostly repeats.", "note": "This is one small glass. Its step scatters from glass to glass by 0.6 to 1.2 V, depending on the layer, so only the mean of many is a prediction. A state's shares are as our DFT code divides it among the atoms, and another division would give other shares.", "caution": "Some of these results are doubtful; see the notes after them.", "zero_of_the_shifts": "The blank only adds HfO₂ to HfO₂, which should shift nothing, yet its vacuum step lies 0.26 ± 0.05 V from that of the stack with no layer, for an unknown cause. So the zero of these shifts is unsure by about that much, and those from the blank were mostly more negative than the measured ones.", "threshold_shift_of_all_cells_V": {"mean": -0.295, "standard_error": 0.077, "cells": 128, "mean_from_the_stack_with_no_layer": -0.03}, "r2SCAN": {"vacuum_step_hafnia_less_silica_eV": -2.072, "slab_gap_eV": 3.486, "highest_filled_state_shares": {"Si": 0.02, "O": 0.95, "Hf": 0.0, "Tm": 0.03, "Tb": 0.0}, "lowest_empty_state_shares": {"Si": 0.0, "O": 0.4, "Hf": 0.59, "Tm": 0.0, "Tb": 0.01}, "threshold_shift_V": 0.155, "largest_force_left_eV_per_angstrom": 0.057, "dopants": {"Tb": {"effective_coordination_number": 5.34, "oxygen_bond_angstrom": 2.275, "share_of_its_oxygens_on_Si": 0.05, "share_of_its_oxygens_on_Hf": 0.95}, "Tm": {"effective_coordination_number": 5.3, "oxygen_bond_angstrom": 2.208, "share_of_its_oxygens_on_Si": 0.61, "share_of_its_oxygens_on_Hf": 0.56}}, "Si_O_Si_bridges": 42, "oxygens_on_one_Si": 13, "O_O_bonds": 0}, "structure_from_the_learned_potentials": {"cell_angstrom": [10.5, 10.5, 29.0], "elements": "Si Si O O Si O Si O O O O O Si O O O Si O O O O Si O O Si O O O O O Si O O O O O O Si O O Si O O O Si O O O O O O Si O Si O O O Si O Si Si O Si Si Si Si Si O Si O Si O O O O Hf O Hf O O Hf O O Hf Hf Hf O Hf Hf O Hf O O O O O O O O Hf Hf O O O Hf Hf O Hf O O O O O Hf O O Hf Hf O O O Hf O O O O O Hf O O O Hf Hf O O O O Hf Hf Hf O O O O Tm Tm Tb Tb Tm O O O O O O O O O O O Tb Tb Tm O", "tags": "11101100101010010100111100111001100011101110011100100000011110100000011022212222111112112111122221212221221222112112221111211121112221221121212111111111111111111111", "positions_angstrom": [[0.619, 4.067, 14.087], [9.566, 4.275, 11.393], [9.545, 7.494, 10.013], [8.092, 8.083, 7.726], [0.189, 2.804, 9.076], [0.219, 9.701, 10.219], [3.524, 4.917, 7.752], [3.116, 3.634, 6.807], [2.742, 0.549, 10.42], [4.098, 6.416, 5.26], [6.972, 3.68, 10.087], [0.769, 2.7, 5.831], [0.793, 6.542, 15.144], [2.774, 8.664, 6.23], [2.64, 6.227, 7.393], [7.52, 1.431, 9.76], [5.498, 5.743, 5.892], [10.378, 4.13, 9.983], [1.29, 6.825, 5.304], [4.812, 10.078, 5.824], [7.566, 0.782, 12.06], [4.293, 5.638, 10.633], [0.184, 4.356, 12.538], [4.147, 4.82, 12.056], [6.309, 0.128, 6.018], [5.06, 5.32, 7.399], [4.952, 10.489, 15.107], [3.525, 6.962, 11.205], [3.566, 4.839, 9.39], [6.863, 2.955, 7.461], [2.055, 2.389, 6.787], [4.98, 1.745, 9.059], [6.154, 8.344, 15.341], [10.346, 6.828, 7.645], [1.585, 2.335, 8.345], [8.13, 5.674, 8.739], [1.42, 7.124, 13.721], [6.677, 9.995, 11.485], [5.312, 10.194, 10.571], [6.619, 6.899, 5.836], [1.15, 0.427, 10.769], [0.201, 1.682, 10.262], [9.716, 8.934, 12.467], [3.594, 10.123, 8.259], [2.75, 7.057, 5.999], [8.408, 5.41, 11.31], [5.873, 6.004, 10.316], [7.831, 9.177, 10.681], [6.418, 1.572, 5.259], [9.166, 7.465, 5.404], [5.922, 2.547, 12.065], [3.431, 10.082, 6.653], [10.021, 4.987, 5.894], [7.791, 7.989, 6.119], [2.642, 0.963, 6.289], [6.151, 4.342, 5.285], [6.517, 0.387, 7.603], [5.23, 9.136, 14.185], [10.338, 5.237, 14.944], [4.179, 0.408, 9.586], [7.222, 2.354, 11.143], [9.66, 3.036, 7.814], [7.292, 5.236, 10.076], [9.029, 7.041, 8.565], [10.364, 6.546, 6.034], [6.956, 3.012, 5.828], [6.589, 1.735, 8.489], [8.534, 3.008, 5.432], [9.867, 3.431, 6.239], [8.709, 2.913, 11.81], [9.446, 8.852, 10.887], [7.341, 9.453, 5.566], [6.013, 7.42, 23.735], [8.406, 9.169, 21.728], [3.206, 0.419, 23.682], [3.372, 1.146, 16.243], [5.684, 2.17, 21.924], [9.823, 0.416, 22.213], [6.013, 0.42, 23.735], [3.156, 9.171, 21.726], [3.301, 6.493, 13.164], [4.702, 3.903, 20.107], [7.946, 8.878, 17.627], [3.53, 2.264, 19.574], [0.51, 2.357, 19.107], [7.157, 9.169, 23.312], [1.958, 3.631, 19.567], [8.561, 5.274, 19.047], [4.571, 7.42, 22.208], [4.396, 7.26, 20.137], [3.895, 9.165, 19.377], [4.318, 2.382, 17.788], [6.869, 1.045, 17.229], [5.684, 5.669, 21.923], [3.155, 2.171, 21.726], [0.764, 0.416, 23.738], [3.155, 5.673, 21.726], [6.162, 9.289, 12.868], [8.454, 3.921, 23.687], [9.602, 7.75, 17.449], [1.909, 5.667, 23.313], [6.013, 3.921, 23.737], [0.434, 9.168, 21.925], [4.014, 10.128, 17.505], [7.158, 5.669, 23.313], [1.909, 2.167, 23.313], [2.038, 8.309, 19.258], [7.158, 2.169, 23.314], [0.763, 3.918, 23.741], [3.204, 3.919, 23.681], [7.035, 0.049, 19.893], [5.549, 5.238, 17.117], [8.405, 2.171, 21.729], [7.485, 8.731, 19.67], [1.918, 6.351, 16.245], [3.205, 7.42, 23.684], [9.821, 7.417, 22.214], [4.572, 3.921, 22.209], [5.671, 8.62, 18.552], [9.669, 3.735, 19.992], [1.836, 0.213, 15.322], [5.258, 5.592, 19.136], [0.433, 5.668, 21.926], [3.431, 5.593, 18.304], [1.877, 0.827, 19.485], [9.554, 8.313, 19.612], [0.433, 2.168, 21.928], [0.135, 1.086, 16.176], [7.112, 6.57, 19.584], [6.813, 4.068, 14.858], [0.765, 7.417, 23.738], [1.91, 9.166, 23.312], [9.821, 3.917, 22.214], [0.118, 9.812, 17.509], [8.454, 7.42, 23.688], [8.455, 0.418, 23.686], [1.692, 2.087, 17.158], [0.599, 9.7, 19.393], [4.573, 0.421, 22.21], [6.07, 9.776, 16.926], [5.684, 9.17, 21.922], [9.866, 0.727, 20.066], [8.405, 5.672, 21.728], [9.601, 2.072, 17.688], [9.516, 1.186, 12.971], [5.136, 3.656, 13.56], [6.206, 3.034, 16.696], [1.908, 5.962, 19.645], [3.403, 4.867, 16.228], [8.351, 6.169, 17.142], [9.677, 0.075, 14.742], [4.597, 5.736, 14.566], [0.064, 2.588, 14.53], [7.204, 3.846, 18.65], [4.251, 2.769, 15.322], [0.976, 0.458, 12.399], [4.394, 0.462, 20.134], [3.89, 8.333, 13.786], [10.4, 6.161, 18.645], [2.194, 4.445, 14.242], [7.938, 1.814, 19.362], [6.723, 6.114, 15.553], [0.749, 9.276, 13.907], [10.326, 7.809, 15.554]]}, "structure_after_r2SCAN": {"cell_angstrom": [10.5, 10.5, 29.0], "elements": "Si Si O O Si O Si O O O O O Si O O O Si O O O O Si O O Si O O O O O Si O O O O O O Si O O Si O O O Si O O O O O O Si O Si O O O Si O Si Si O Si Si Si Si Si O Si O Si O O O O Hf O Hf O O Hf O O Hf Hf Hf O Hf Hf O Hf O O O O O O O O Hf Hf O O O Hf Hf O Hf O O O O O Hf O O Hf Hf O O O Hf O O O O O Hf O O O Hf Hf O O O O Hf Hf Hf O O O O Tm Tm Tb Tb Tm O O O O O O O O O O O Tb Tb Tm O", "tags": "11101100101010010100111100111001100011101110011100100000011110100000011022212222111112112111122221212221221222112112221111211121112221221121212111111111111111111111", "positions_angstrom": [[0.642, 4.007, 13.998], [9.536, 4.259, 11.366], [9.573, 7.478, 10.011], [8.092, 8.083, 7.726], [0.185, 2.796, 9.071], [0.253, 9.705, 10.141], [3.524, 4.917, 7.752], [3.116, 3.634, 6.807], [2.774, 0.593, 10.384], [4.098, 6.416, 5.26], [6.964, 3.679, 10.081], [0.769, 2.7, 5.831], [0.81, 6.492, 15.019], [2.774, 8.664, 6.23], [2.64, 6.227, 7.393], [7.564, 1.439, 9.725], [5.498, 5.743, 5.892], [10.352, 4.123, 9.962], [1.29, 6.825, 5.304], [4.812, 10.078, 5.824], [7.539, 0.753, 12.015], [4.288, 5.672, 10.558], [0.179, 4.354, 12.479], [4.12, 4.838, 11.954], [6.309, 0.128, 6.018], [5.06, 5.32, 7.399], [4.976, 10.487, 14.956], [3.529, 7.003, 11.116], [3.546, 4.822, 9.373], [6.863, 2.955, 7.461], [2.055, 2.389, 6.787], [4.99, 1.765, 9.05], [6.108, 8.298, 15.205], [10.346, 6.828, 7.645], [1.585, 2.335, 8.345], [8.13, 5.674, 8.739], [1.387, 7.041, 13.568], [6.685, 9.968, 11.405], [5.331, 10.174, 10.494], [6.619, 6.899, 5.836], [1.192, 0.42, 10.718], [0.207, 1.679, 10.276], [9.717, 9.028, 12.393], [3.594, 10.123, 8.259], [2.75, 7.057, 5.999], [8.381, 5.405, 11.314], [5.872, 6.02, 10.268], [7.856, 9.184, 10.591], [6.418, 1.572, 5.259], [9.166, 7.465, 5.404], [5.861, 2.466, 11.953], [3.431, 10.082, 6.653], [10.021, 4.987, 5.894], [7.791, 7.989, 6.119], [2.642, 0.963, 6.289], [6.151, 4.342, 5.285], [6.517, 0.387, 7.603], [5.204, 9.116, 14.063], [10.378, 5.162, 14.894], [4.198, 0.421, 9.556], [7.219, 2.333, 11.109], [9.66, 3.036, 7.814], [7.283, 5.233, 10.059], [9.029, 7.041, 8.565], [10.364, 6.546, 6.034], [6.956, 3.012, 5.828], [6.589, 1.735, 8.489], [8.534, 3.008, 5.432], [9.867, 3.431, 6.239], [8.69, 2.892, 11.79], [9.468, 8.874, 10.816], [7.341, 9.453, 5.566], [6.04, 7.374, 23.548], [8.432, 9.123, 21.541], [3.232, 0.373, 23.496], [3.405, 1.101, 16.105], [5.711, 2.124, 21.737], [9.849, 0.37, 22.026], [6.039, 0.374, 23.549], [3.182, 9.125, 21.539], [3.297, 6.5, 13.058], [4.718, 3.844, 19.94], [7.965, 8.843, 17.459], [3.546, 2.215, 19.397], [0.537, 2.317, 18.93], [7.183, 9.123, 23.126], [1.972, 3.59, 19.401], [8.585, 5.257, 18.895], [4.598, 7.374, 22.022], [4.417, 7.199, 19.952], [3.918, 9.12, 19.194], [4.384, 2.317, 17.642], [6.914, 0.994, 17.061], [5.711, 5.623, 21.736], [3.182, 2.125, 21.539], [0.79, 0.37, 23.552], [3.182, 5.627, 21.54], [6.146, 9.212, 12.751], [8.48, 3.874, 23.5], [9.621, 7.71, 17.296], [1.935, 5.621, 23.127], [6.039, 3.875, 23.55], [0.46, 9.122, 21.739], [4.031, 10.078, 17.344], [7.185, 5.623, 23.127], [1.935, 2.121, 23.127], [2.061, 8.262, 19.068], [7.184, 2.122, 23.127], [0.79, 3.872, 23.555], [3.23, 3.873, 23.495], [7.061, 0.016, 19.73], [5.589, 5.2, 16.928], [8.432, 2.125, 21.542], [7.51, 8.699, 19.506], [1.979, 6.348, 16.082], [3.232, 7.374, 23.498], [9.847, 7.371, 22.027], [4.599, 3.874, 22.022], [5.702, 8.6, 18.407], [9.679, 3.694, 19.817], [1.865, 0.18, 15.193], [5.316, 5.516, 18.954], [0.46, 5.621, 21.74], [3.487, 5.507, 18.144], [1.893, 0.778, 19.316], [9.585, 8.266, 19.449], [0.459, 2.122, 21.742], [0.16, 1.063, 16.023], [7.135, 6.557, 19.423], [6.794, 4.026, 14.652], [0.791, 7.371, 23.552], [1.936, 9.12, 23.126], [9.848, 3.871, 22.028], [0.14, 9.778, 17.358], [8.481, 7.374, 23.501], [8.481, 0.372, 23.499], [1.73, 2.058, 17.027], [0.628, 9.654, 19.227], [4.599, 0.375, 22.024], [6.112, 9.733, 16.777], [5.71, 9.124, 21.736], [9.888, 0.684, 19.888], [8.432, 5.626, 21.542], [9.613, 2.065, 17.516], [9.543, 1.079, 12.824], [5.061, 3.61, 13.415], [6.256, 2.994, 16.52], [1.95, 5.933, 19.477], [3.443, 4.822, 16.088], [8.351, 6.14, 16.994], [9.719, 0.023, 14.63], [4.602, 5.731, 14.422], [0.085, 2.526, 14.404], [7.169, 3.872, 18.532], [4.268, 2.741, 15.216], [1.065, 0.406, 12.342], [4.415, 0.417, 19.957], [3.822, 8.365, 13.684], [10.427, 6.119, 18.461], [2.222, 4.351, 14.139], [7.958, 1.802, 19.197], [6.764, 6.078, 15.346], [0.839, 9.235, 13.819], [10.35, 7.761, 15.416]]}, "notes_on_the_results": {"known_limit": "Where our DFT code holds a lanthanide's 4f shell in the core, it uses pslibrary's PAW files with an added f projector. That projector was set by agreement with VASP, so a repeat in VASP isn't wholly independent. "}, "run_times": ["melt and quench of 2 cells with the learned potential PET-MAD, 64 runs (164 atoms): 1,967 to 5,433 s each on 4 vCPUs (AMD EPYC, Intel Xeon).", "r²SCAN relaxation in our DFT code, 128 runs (164 atoms): 155 to 978 s each on 16 vCPUs (AMD EPYC, Intel Xeon).", "HSE06 single point in our DFT code, 4 runs (164 atoms): 608 to 1,750 s each on 16 vCPUs (AMD EPYC, Intel Xeon)."]}